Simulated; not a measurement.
{"formula": "CaMgZn", "space_group": "P2_1/c", "property": "relaxed structure and formation energy", "method": {"name": "r²SCAN", "program": "dft", "known_error": "On alloys and other crystals with few anions or none in our tests, it missed measured formation enthalpies by 0.05 eV per atom and volumes by 1.5% on average. Its competing phases and elements may have used any of our builds. Put on one zero, their energies agreed within 0.13 meV per atom in nine of ten, but about one magnetic run in fifty ended in another state."}, "notes": ["A learned potential took the relaxation's first steps, and DFT finished it. No distortion of lower symmetry was looked for, except any that an order of spins or orbitals brings, so the crystal may be unstable against one.", "The hull is built from a list of measured and predicted phases of these elements, in the same method. Most of those were relaxed by a learned potential and then loosely by DFT, which in a few left the potential's cell as it was.", "The states at the Fermi level are averaged over about 0.1 eV.", "The formation energy is relative to fcc Ca, hcp Mg and hcp Zn."], "values": {"formation_energy_eV_per_atom": -0.199, "energy_above_hull_meV_per_atom": 25, "cohesive_energy_eV_per_atom": 1.95, "band_gap_eV": 0.0, "states_at_fermi_level_per_eV_per_atom": 0.59, "unenhanced_sommerfeld_coefficient_mJ_per_K2_per_mol_of_atoms": 1.38, "density_g_per_cm3": 2.89, "volume_Å3_per_atom": 24.83, "magnetic_order": "none", "dimensions_of_bonding": 3, "is_polar": false, "nearest_neighbours_Å": {"Zn–Zn": 2.57, "Mg–Zn": 2.81, "Ca–Zn": 3.11}, "neighbours": {"Ca": "5 Zn at 3.11 to 3.24 Å, 6 Mg at 3.49 to 3.64 Å and 3 Ca (2 at 3.80 and 1 at 3.84 Å)", "Mg": "3 Zn (1 at 2.81, 1 at 2.82 and 1 at 2.83 Å), 3 Mg (1 at 3.28 and 2 at 3.35 Å) and 6 Ca at 3.49 to 3.64 Å [distorted anticuboctahedron]", "Zn": "1 Zn at 2.57 Å, 3 Mg (1 at 2.81, 1 at 2.82 and 1 at 2.83 Å) and 5 Ca at 3.11 to 3.24 Å"}, "lowest_mixture_of_other_formulas": [{"formula": "CaMg2", "space_group": "P6_3/mmc", "share_of_atoms": 0.5, "formation_energy_eV_per_atom": -0.131, "structure_is_from": "the Materials Project"}, {"formula": "CaZn2", "space_group": "Imma", "share_of_atoms": 0.5, "formation_energy_eV_per_atom": -0.318, "structure_is_from": "the Materials Project"}], "energy_above_that_mixture_meV_per_atom": 25}, "structure": {"cell": {"a": 6.663, "b": 5.873, "c": 8.173, "beta": 111.32}, "sites": [["Ca", "4e", 0.1701, 0.1085, 0.3708], ["Mg", "4e", 0.4166, 0.6085, 0.3013], ["Zn", "4e", 0.1789, 0.6024, 0.5246]], "relaxed_in": "r²SCAN", "before_relaxation": {"source": "a calculated one from the Alexandria database", "space_group": "P2_1/c", "cell": {"a": 6.736, "b": 5.891, "c": 8.199, "beta": 111.51}, "sites": [["Ca", "4e", 0.1708, 0.1105, 0.3708], ["Mg", "4e", 0.4177, 0.6067, 0.3007], ["Zn", "4e", 0.18, 0.6065, 0.5237]]}}, "notes_on_the_results": {"notes": ["Another structure of this formula, one from Alexandria in space group Pnma, lies 8 meV per atom below the crystal. That structure has a formation energy of −0.207 eV per atom and 24.5 Å³ per atom, and is listed with 12 atoms in its primitive cell. On its own mesh of k-points, that structure's gap is zero in r²SCAN.", "No lower state came from starting with parallel or opposed spins."]}, "run_times": {"relaxation_and_ground_state": ["The learned potential PET-MAD, first guess at the structure, which DFT may not use (12 atoms): 12 s on 4 vCPUs (Intel Xeon).", "r²SCAN single point, 3 runs (12 atoms): from 11 s (120 k-points, light settings) to 31 s (36 k-points, spin-polarised) on 4 vCPUs (Intel Xeon), summing to 56 s.", "r²SCAN single point, 9 runs: from 12 s (12 atoms, 120 k-points, spin-polarised, light settings) to 35 s (24 atoms, 60 k-points, spin-polarised, light settings) on 16 vCPUs (Intel Xeon), summing to 2.7 min.", "r²SCAN relaxation, 2 runs (12 atoms, 4 steps): 13 s (144 k-points) and 22 s (288 k-points) on 16 vCPUs (Intel Xeon).", "r²SCAN single point with band energies (12 atoms, 160 k-points, bands at 234 k-points): 10 s on 16 vCPUs (AMD EPYC).", "Together these used 59 vCPU-minutes."]}}